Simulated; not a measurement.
{"formula": "Mn4O(PO4)2", "space_group": "P2_1/c", "property": "electric field gradients and quadrupole couplings", "method": {"name": "r²SCAN+U (U = 1.7 eV on Mn)", "program": "dft", "known_error": "In our tests on 74 crystals, none a known magnet or with a U, 83 quadrupole couplings lay typically 10% from the measured ones, but small ones can be far off, and in four salts with nearly degenerate d orbitals Fe's Mössbauer splittings were mostly 1.6 to 3 times too large."}, "notes": ["The gradients are for atoms at rest. Vzz is the tensor's principal value of largest size. A coupling is the size of eQVzz/h, for the isotope's tabulated quadrupole moment Q (Stone, IAEA, INDC(NDS)-0833, 2021). A site's number counts its element's sites in the structure's order.", "The gradients are those of the magnetic state, whose order, uneven filling of the orbitals or slight distortion can give a site a gradient or an asymmetry that the structure's symmetry forbids. Where it makes a site's atoms differ, the largest is given. An NQR line leaves out the hyperfine field of that order, which would split it.", "The remaining notes are on the crystal's structure and ground state.", "In our tests on oxides of divalent Mn or Ni, the gap in r²SCAN with a U was mostly too narrow, by up to 1.8 eV.", "r²SCAN+U can choose the wrong magnetic order, or give one to a crystal that really has none."], "caution": "Some of these results are doubtful; see the notes after them.", "structure": {"cell": {"a": 6.669, "b": 11.528, "c": 9.533, "beta": 103.39}, "sites": [["Mn", "4e", 0.029, 0.1311, 0.3203], ["Mn", "4e", 0.266, 0.1175, 0.7463], ["Mn", "4e", 0.3151, 0.6034, 0.4626], ["Mn", "4e", 0.4578, 0.6036, 0.118], ["P", "4e", 0.2063, 0.1732, 0.0741], ["P", "4e", 0.2594, 0.6301, 0.8111], ["O", "4e", 0.0075, 0.1111, 0.0819], ["O", "4e", 0.0404, 0.6694, 0.7419], ["O", "4e", 0.1752, 0.2023, 0.5152], ["O", "4e", 0.2556, 0.5587, 0.2328], ["O", "4e", 0.2688, 0.5089, 0.8868], ["O", "4e", 0.3202, 0.1929, 0.235], ["O", "4e", 0.3359, 0.0984, 0.9926], ["O", "4e", 0.3586, 0.7127, 0.9368], ["O", "4e", 0.3904, 0.6241, 0.6978]], "relaxed_in": "r²SCAN+U (U = 1.7 eV on Mn)", "starting_structure": "a calculated one from the Materials Project"}, "values": {"sites": {"Mn1": {"Vzz_1e21_V_per_m2": -7.38, "asymmetry": 0.43, "Vzz_axis": "at 23° to its shortest bond (to O)", "isotope": "55Mn", "quadrupole_coupling_size_MHz": 58.9, "highest_NQR_line_MHz": 17.1}, "Mn2": {"Vzz_1e21_V_per_m2": 5.86, "asymmetry": 0.97, "Vzz_axis": "along c", "isotope": "55Mn", "quadrupole_coupling_size_MHz": 46.7, "highest_NQR_line_MHz": 12.4}, "Mn3": {"Vzz_1e21_V_per_m2": -2.06, "asymmetry": 0.9, "Vzz_axis": "at 54° to its shortest bond (to O)", "isotope": "55Mn", "quadrupole_coupling_size_MHz": 16.4, "highest_NQR_line_MHz": 4.42}, "Mn4": {"Vzz_1e21_V_per_m2": 6.12, "asymmetry": 0.57, "Vzz_axis": "at 85° to its shortest bond (to O)", "isotope": "55Mn", "quadrupole_coupling_size_MHz": 48.8, "highest_NQR_line_MHz": 13.9}, "P1": {"Vzz_1e21_V_per_m2": 1.86, "asymmetry": 0.59}, "P2": {"Vzz_1e21_V_per_m2": 1.56, "asymmetry": 0.59}, "O1": {"Vzz_1e21_V_per_m2": 9.03, "asymmetry": 0.25, "isotope": "17O", "quadrupole_coupling_size_MHz": 5.59, "highest_NQR_line_MHz": 1.66}, "O2": {"Vzz_1e21_V_per_m2": 9.0, "asymmetry": 0.59, "isotope": "17O", "quadrupole_coupling_size_MHz": 5.57, "highest_NQR_line_MHz": 1.58}, "O3": {"Vzz_1e21_V_per_m2": 8.77, "asymmetry": 0.45, "isotope": "17O", "quadrupole_coupling_size_MHz": 5.43, "highest_NQR_line_MHz": 1.57}, "O4": {"Vzz_1e21_V_per_m2": -0.91, "asymmetry": 0.77, "isotope": "17O", "quadrupole_coupling_size_MHz": 0.565, "highest_NQR_line_MHz": 0.155}, "O5": {"Vzz_1e21_V_per_m2": 7.82, "asymmetry": 0.53, "isotope": "17O", "quadrupole_coupling_size_MHz": 4.84, "highest_NQR_line_MHz": 1.38}, "O6": {"Vzz_1e21_V_per_m2": 8.36, "asymmetry": 0.41, "isotope": "17O", "quadrupole_coupling_size_MHz": 5.18, "highest_NQR_line_MHz": 1.51}, "O7": {"Vzz_1e21_V_per_m2": 9.0, "asymmetry": 0.22, "isotope": "17O", "quadrupole_coupling_size_MHz": 5.57, "highest_NQR_line_MHz": 1.65}, "O8": {"Vzz_1e21_V_per_m2": 8.36, "asymmetry": 0.59, "isotope": "17O", "quadrupole_coupling_size_MHz": 5.17, "highest_NQR_line_MHz": 1.46}, "O9": {"Vzz_1e21_V_per_m2": 8.78, "asymmetry": 0.41, "isotope": "17O", "quadrupole_coupling_size_MHz": 5.43, "highest_NQR_line_MHz": 1.58}}}, "ground_state": {"method": "r²SCAN+U", "program": "dft", "energy_above_hull_meV_per_atom": 0, "magnetic_order": "antiferromagnetic"}, "notes_on_the_results": {"notes": ["By Löwdin's projections, Mn1's d orbitals hold 5.22 electrons, and dxy + dx²−y² − (dxz + dyz)/2 − dz² is −0.04, with z along the axis of Vzz; Mn2's d orbitals hold 5.22 electrons, and dxy + dx²−y² − (dxz + dyz)/2 − dz² is +0.04, with z along the axis of Vzz; Mn4's d orbitals hold 5.23 electrons, and dxy + dx²−y² − (dxz + dyz)/2 − dz² is +0.04, with z along the axis of Vzz. These counts move charge from anions to cations, so they compare only between sites with like neighbours, and to about 0.03 electron. A positive imbalance makes Vzz more positive, but uneven p orbitals, which aren't counted, often outweigh it.", "Where the asymmetry is near 1, Vzz's sign and axis say little."]}, "run_times": {"this_property": ["r²SCAN+U single point with electric field gradients (60 atoms, 60 k-points, spin-polarised): 8.1 min on 16 vCPUs (Intel Xeon).", "r²SCAN+U single point (60 atoms, 60 k-points, spin-polarised): 6.2 min on 16 vCPUs (Intel Xeon).", "Together these used 3.8 vCPU-hours."]}}